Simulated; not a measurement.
{"formula": "AgPdPtO4", "space_group": "Imma", "property": "band gap", "method": {"name": "HSE06, without phonons or spin–orbit coupling", "program": "dft", "known_error": "In our one test on a magnet of a 4d or 5d metal HSE06's gap was about 2 eV wider than the measured one, and in 44 magnetic insulators of 3d metals it missed by 0.7 eV on average."}, "notes": ["Whether the gap is direct is judged in the zone of the magnetic cell, which is twice as large as the crystal's primitive cell and folds its bands.", "Spin–orbit coupling, which is left out, may change this gap.", "The remaining notes are on the crystal's structure and ground state.", "r²SCAN can choose the wrong magnetic order, or give one to a crystal that really has none."], "caution": "Some of these results are doubtful; see the notes after them.", "structure": {"cell": {"a": 6.041, "b": 6.261, "c": 9.56}, "sites": [["Ag", "4e", 0, 0.25, 0.6456], ["Pd", "4c", 0.25, 0.25, 0.25], ["Pt", "4a", 0, 0, 0], ["O", "8h", 0, 0.0367, 0.2099], ["O", "8i", 0.2137, 0.25, 0.0065]], "relaxed_in": "r²SCAN", "starting_structure": "a calculated one from the Alexandria database"}, "values": {"band_gap_eV": 1.66, "gap_type": "indirect", "least_direct_gap_eV": 1.86, "band_gap_with_spin_orbit_eV": null, "sizes_of_the_largest_moments_within_atomic_spheres_μB": {"Pd": 0.55, "O": 0.15}}, "ground_state": {"method": "r²SCAN", "program": "dft", "energy_above_hull_meV_per_atom": 70, "band_gap_eV": 0.49, "band_gap_with_spin_orbit_eV": 0.5, "magnetic_order": "antiferromagnetic"}, "notes_on_the_results": {"notes": ["HSE06 can hold up moments and open a false gap in a compound of a 4d or 5d metal that is really a metal, as many ruthenates and molybdates are.", "HSE06 with spin–orbit coupling isn't set up here for magnets. The change that the coupling makes in r²SCAN would leave a gap of 1.67 eV, but what it does to this partly filled shell there needn't hold in HSE06."]}, "run_times": {"this_property": ["HSE06 single point with band energies (28 atoms, 24 k-points, bands at 6 k-points, spin-polarised): 97 s on 16 vCPUs (AMD EPYC)."]}}